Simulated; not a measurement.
{"formula": "ScAs3O9", "space_group": "Cc", "property": "Raman spectrum", "method": {"name": "harmonic modes at Γ, from force constants, Born charges and Raman tensors by perturbation theory in r²SCAN, with Placzek's formula for a powder's areas at 532 nm and 300 K, off resonance", "program": "The DFT code, with our own scripts for the modes, their symmetries and their areas", "known_error": "In our tests on 40 insulators, half of 110 measured Raman lines were met within 1.4%, and nine in ten within 7%; the line of largest area was the one that is measured strongest in 8 of 10 crystals (whose spectra we took from memory), and no efficiency was set against a measured one."}, "notes": ["Strongest means of largest area. Widths aren't calculated, and a narrow line may stand taller.", "Only a few kinds of bond are examined in naming a mode's motion, so it may also stretch others.", "Polar modes are given at their transverse frequencies, with only the Raman area that is scattered within about 15 cm⁻¹ of those. Their longitudinal and oblique waves scatter at other frequencies, and are left out of the lines, the total and the shares.", "Stability away from Γ wasn't calculated.", "The remaining notes are on the crystal's structure and ground state.", "The gap in r²SCAN is typically 20 to 30% too narrow, by our tests."], "structure": {"cell": {"a": 14.098, "b": 6.803, "c": 10.083, "beta": 127.53}, "sites": [["Sc", "4a", 0, 0.2323, 0], ["As", "4a", 0.1373, 0.107, 0.8233], ["As", "4a", 0.2382, 0.4435, 0.7203], ["As", "4a", 0.3606, 0.0791, 0.6731], ["O", "4a", 0.0259, 0.1107, 0.8338], ["O", "4a", 0.1296, 0.0526, 0.1952], ["O", "4a", 0.1483, 0.3425, 0.7673], ["O", "4a", 0.1521, 0.3935, 0.0761], ["O", "4a", 0.2519, 0.2579, 0.6124], ["O", "4a", 0.2784, 0.0954, 0.0162], ["O", "4a", 0.3664, 0.488, 0.3941], ["O", "4a", 0.4019, 0.0255, 0.3474], ["O", "4a", 0.4621, 0.1721, 0.6605]], "relaxed_in": "r²SCAN", "starting_structure": "a calculated one from the Alexandria database"}, "values": {"lines_allowed_by_symmetry": 75, "strongest_line_cm-1": 977, "strongest_line_percent_of_area": 20, "strongest_line_efficiency_1e-9_per_cm_per_sr": 130, "total_efficiency_1e-9_per_cm_per_sr": 660, "lines": [{"frequency_cm-1": 64, "symmetry": "A″", "area_percent_of_strongest": "<1", "kinetic_energy_and_motion": "O 63%, As 32%"}, {"frequency_cm-1": 79, "symmetry": "A″", "area_percent_of_strongest": "<1", "kinetic_energy_and_motion": "As 53%, O 43%"}, {"frequency_cm-1": 85, "symmetry": "A′", "area_percent_of_strongest": "<1", "kinetic_energy_and_motion": "O 51%, As 47%"}, {"frequency_cm-1": 88, "symmetry": "A″", "area_percent_of_strongest": "<1", "kinetic_energy_and_motion": "As 50%, O 44%"}, {"frequency_cm-1": 97, "symmetry": "A′", "area_percent_of_strongest": 2, "kinetic_energy_and_motion": "As 51%, O 44%"}, {"frequency_cm-1": 102, "symmetry": "A′", "area_percent_of_strongest": 3, "kinetic_energy_and_motion": "O 81%"}, {"frequency_cm-1": 104, "symmetry": "A″", "area_percent_of_strongest": "<1", "kinetic_energy_and_motion": "O 62%, As 35%"}, {"frequency_cm-1": 121, "symmetry": "A′", "area_percent_of_strongest": 1, "kinetic_energy_and_motion": "O 53%, As 44%"}, {"frequency_cm-1": 129, "symmetry": "A″", "area_percent_of_strongest": "<1", "kinetic_energy_and_motion": "O 63%, As 32%"}, {"frequency_cm-1": 130, "symmetry": "A′", "area_percent_of_strongest": 2, "kinetic_energy_and_motion": "O 78%, As 17%"}, {"frequency_cm-1": 138, "symmetry": "A″", "area_percent_of_strongest": 2, "kinetic_energy_and_motion": "O 55%, As 34%"}, {"frequency_cm-1": 156, "symmetry": "A′", "area_percent_of_strongest": 5, "kinetic_energy_and_motion": "O 64%, As 21%"}, {"frequency_cm-1": 168, "symmetry": "A″", "area_percent_of_strongest": 3, "kinetic_energy_and_motion": "O 68%, As 31%"}, {"frequency_cm-1": 179, "symmetry": "A″", "area_percent_of_strongest": 3, "kinetic_energy_and_motion": "O 70%, As 18%"}, {"frequency_cm-1": 179, "symmetry": "A′", "area_percent_of_strongest": 9, "kinetic_energy_and_motion": "O 73%, As 20%"}, {"frequency_cm-1": 183, "symmetry": "A′", "area_percent_of_strongest": 2, "kinetic_energy_and_motion": "O 57%, Sc 23%, As 20%"}, {"frequency_cm-1": 190, "symmetry": "A″", "area_percent_of_strongest": 1, "kinetic_energy_and_motion": "O 62%, As 31%"}, {"frequency_cm-1": 198, "symmetry": "A″", "area_percent_of_strongest": 4, "kinetic_energy_and_motion": "O 75%, As 16%"}, {"frequency_cm-1": 199, "symmetry": "A′", "area_percent_of_strongest": 4, "kinetic_energy_and_motion": "As 47%, O 47%"}, {"frequency_cm-1": 206, "symmetry": "A′", "area_percent_of_strongest": 10, "kinetic_energy_and_motion": "O 76%, As 24%"}, {"frequency_cm-1": 208, "symmetry": "A″", "area_percent_of_strongest": "<1", "kinetic_energy_and_motion": "O 62%, As 32%"}, {"frequency_cm-1": 221, "symmetry": "A″", "area_percent_of_strongest": "<1", "kinetic_energy_and_motion": "O 66%, Sc 17%, As 17%"}, {"frequency_cm-1": 231, "symmetry": "A′", "area_percent_of_strongest": 6, "kinetic_energy_and_motion": "O 53%, Sc 24%, As 23%"}, {"frequency_cm-1": 243, "symmetry": "A′", "area_percent_of_strongest": 6, "kinetic_energy_and_motion": "O 69%, As 18%"}, {"frequency_cm-1": 248, "symmetry": "A″", "area_percent_of_strongest": 8, "kinetic_energy_and_motion": "O 56%, Sc 27%, As 16%"}, {"frequency_cm-1": 250, "symmetry": "A′", "area_percent_of_strongest": 3, "kinetic_energy_and_motion": "O 53%, Sc 24%, As 23%"}, {"frequency_cm-1": 258, "symmetry": "A″", "area_percent_of_strongest": 2, "kinetic_energy_and_motion": "O 61%, Sc 26%"}, {"frequency_cm-1": 260, "symmetry": "A′", "area_percent_of_strongest": 1, "kinetic_energy_and_motion": "O 70%"}, {"frequency_cm-1": 262, "symmetry": "A″", "area_percent_of_strongest": 7, "kinetic_energy_and_motion": "O 60%, Sc 21%, As 19%"}, {"frequency_cm-1": 274, "symmetry": "A″", "area_percent_of_strongest": 4, "kinetic_energy_and_motion": "O 82%"}, {"frequency_cm-1": 276, "symmetry": "A′", "area_percent_of_strongest": 6, "kinetic_energy_and_motion": "O 63%, As 22%, Sc 15%"}, {"frequency_cm-1": 282, "symmetry": "A″", "area_percent_of_strongest": 7, "kinetic_energy_and_motion": "O 65%, As 28%"}, {"frequency_cm-1": 296, "symmetry": "A″", "area_percent_of_strongest": 5, "kinetic_energy_and_motion": "O 73%"}, {"frequency_cm-1": 297, "symmetry": "A′", "area_percent_of_strongest": 7, "kinetic_energy_and_motion": "O 74%"}, {"frequency_cm-1": 299, "symmetry": "A′", "area_percent_of_strongest": 5, "kinetic_energy_and_motion": "O 81%"}, {"frequency_cm-1": 315, "symmetry": "A′", "area_percent_of_strongest": 4, "kinetic_energy_and_motion": "O 80%, As 17%"}, {"frequency_cm-1": 319, "symmetry": "A″", "area_percent_of_strongest": 4, "kinetic_energy_and_motion": "O 82%, As 16%"}, {"frequency_cm-1": 323, "symmetry": "A′", "area_percent_of_strongest": 9, "kinetic_energy_and_motion": "O 77%, As 16%"}, {"frequency_cm-1": 334, "symmetry": "A″", "area_percent_of_strongest": 8, "kinetic_energy_and_motion": "O 69%, As 29%"}, {"frequency_cm-1": 343, "symmetry": "A′", "area_percent_of_strongest": 24, "kinetic_energy_and_motion": "O 85%"}, {"frequency_cm-1": 345, "symmetry": "A″", "area_percent_of_strongest": 9, "kinetic_energy_and_motion": "O 80%, As 18%"}, {"frequency_cm-1": 363, "symmetry": "A″", "area_percent_of_strongest": 8, "kinetic_energy_and_motion": "O 67%, As 21%"}, {"frequency_cm-1": 366, "symmetry": "A′", "area_percent_of_strongest": 13, "kinetic_energy_and_motion": "O 80%, As 18%"}, {"frequency_cm-1": 384, "symmetry": "A″", "area_percent_of_strongest": 6, "kinetic_energy_and_motion": "O 65%, As 19%, Sc 16%"}, {"frequency_cm-1": 388, "symmetry": "A′", "area_percent_of_strongest": 7, "kinetic_energy_and_motion": "O 69%, As 18%"}, {"frequency_cm-1": 394, "symmetry": "A′", "area_percent_of_strongest": 2, "kinetic_energy_and_motion": "O 49%, As 30%, Sc 22%"}, {"frequency_cm-1": 403, "symmetry": "A′", "area_percent_of_strongest": 1, "kinetic_energy_and_motion": "O 53%, As 24%, Sc 22%"}, {"frequency_cm-1": 405, "symmetry": "A″", "area_percent_of_strongest": 3, "kinetic_energy_and_motion": "O 66%, As 20%"}, {"frequency_cm-1": 420, "symmetry": "A″", "area_percent_of_strongest": 1, "kinetic_energy_and_motion": "O 62%, Sc 21%, As 16%"}, {"frequency_cm-1": 431, "symmetry": "A′", "area_percent_of_strongest": 2, "kinetic_energy_and_motion": "O 65%, As 21%"}, {"frequency_cm-1": 446, "symmetry": "A″", "area_percent_of_strongest": 1, "kinetic_energy_and_motion": "O 63%, Sc 19%, As 18%"}, {"frequency_cm-1": 490, "symmetry": "A′", "area_percent_of_strongest": 54, "kinetic_energy_and_motion": "O 66%, As 33%"}, {"frequency_cm-1": 509, "symmetry": "A″", "area_percent_of_strongest": 1, "kinetic_energy_and_motion": "O 62%, As 37%"}, {"frequency_cm-1": 518, "symmetry": "A′", "area_percent_of_strongest": 4, "kinetic_energy_and_motion": "O 69%, As 30%"}, {"frequency_cm-1": 521, "symmetry": "A″", "area_percent_of_strongest": 2, "kinetic_energy_and_motion": "O 69%, As 26%"}, {"frequency_cm-1": 544, "symmetry": "A′", "area_percent_of_strongest": 3, "kinetic_energy_and_motion": "O 63%, As 36%"}, {"frequency_cm-1": 548, "symmetry": "A″", "area_percent_of_strongest": "<1", "kinetic_energy_and_motion": "O 63%, As 36%"}, {"frequency_cm-1": 784, "symmetry": "A′", "area_percent_of_strongest": 2, "kinetic_energy_and_motion": "O 93%; stretches As–O"}, {"frequency_cm-1": 808, "symmetry": "A″", "area_percent_of_strongest": 3, "kinetic_energy_and_motion": "O 90%; stretches As–O"}, {"frequency_cm-1": 815, "symmetry": "A″", "area_percent_of_strongest": 2, "kinetic_energy_and_motion": "O 89%; stretches As–O"}, {"frequency_cm-1": 832, "symmetry": "A′", "area_percent_of_strongest": 11, "kinetic_energy_and_motion": "O 87%; stretches As–O"}, {"frequency_cm-1": 854, "symmetry": "A′", "area_percent_of_strongest": "<1", "kinetic_energy_and_motion": "O 87%; stretches As–O"}, {"frequency_cm-1": 860, "symmetry": "A″", "area_percent_of_strongest": "<1", "kinetic_energy_and_motion": "O 86%; stretches As–O"}, {"frequency_cm-1": 920, "symmetry": "A′", "area_percent_of_strongest": 8, "kinetic_energy_and_motion": "O 85%, As 15%; stretches As–O"}, {"frequency_cm-1": 922, "symmetry": "A″", "area_percent_of_strongest": 31, "kinetic_energy_and_motion": "O 86%; stretches As–O"}, {"frequency_cm-1": 924, "symmetry": "A′", "area_percent_of_strongest": 5, "kinetic_energy_and_motion": "O 79%, As 21%; stretches As–O"}, {"frequency_cm-1": 929, "symmetry": "A′", "area_percent_of_strongest": 15, "kinetic_energy_and_motion": "O 86%; stretches As–O"}, {"frequency_cm-1": 931, "symmetry": "A″", "area_percent_of_strongest": 5, "kinetic_energy_and_motion": "O 79%, As 21%; stretches As–O"}, {"frequency_cm-1": 938, "symmetry": "A′", "area_percent_of_strongest": 5, "kinetic_energy_and_motion": "O 94%; stretches As–O"}, {"frequency_cm-1": 941, "symmetry": "A″", "area_percent_of_strongest": 8, "kinetic_energy_and_motion": "O 94%; stretches As–O"}, {"frequency_cm-1": 945, "symmetry": "A″", "area_percent_of_strongest": 8, "kinetic_energy_and_motion": "O 93%; stretches As–O"}, {"frequency_cm-1": 950, "symmetry": "A′", "area_percent_of_strongest": 10, "kinetic_energy_and_motion": "O 87%; stretches As–O"}, {"frequency_cm-1": 953, "symmetry": "A″", "area_percent_of_strongest": 4, "kinetic_energy_and_motion": "O 89%; stretches As–O"}, {"frequency_cm-1": 977, "symmetry": "A′", "area_percent_of_strongest": 100, "kinetic_energy_and_motion": "O 91%; stretches As–O"}, {"frequency_cm-1": 1025, "symmetry": "A″", "area_percent_of_strongest": "<1", "kinetic_energy_and_motion": "O 81%, As 19%; stretches As–O"}], "optical_modes_by_where_symmetry_allows_them": {"Raman and infrared": "37A′ + 38A″"}, "mean_electronic_permittivity": 3.01}, "ground_state": {"method": "r²SCAN", "program": "dft", "energy_above_hull_meV_per_atom": 20, "magnetic_order": "none"}, "notes_on_the_results": {"notes": ["In the vibration at 977 cm⁻¹, with the largest move of an atom taken as 0.1 Å, the first-order changes of length include −0.02 to +0.11 Å for As–O (1.63 to 1.75 Å long, and changing most at 1.63) and −0.08 to −0.04 Å for Sc–O (2.08 to 2.12 Å long, and changing most at 2.09).", "For the three strongest lines, the sites with at least 15% of the kinetic energy are: O4 (31%) and O2 (16%) in the A′ line at 977 cm⁻¹; O5 (30%), O6 (18%) and As3 (15%) in the A′ line at 490 cm⁻¹; O7 (50%) in the A″ line at 922 cm⁻¹. An element's sites are numbered in the structure's order."]}, "run_times": {"this_property": ["r²SCAN DFPT Γ-point phonons, permittivity and Born charges with their ground state (26 atoms, 30 k-points, further k-points of its own for the field's response): 1.7 min on 16 vCPUs (AMD EPYC).", "r²SCAN DFPT Raman tensors and χ⁽²⁾ with their ground state (26 atoms, 18 k-points, further k-points of its own for the field's response): 2.0 min on 16 vCPUs (AMD EPYC).", "Together these used 58 vCPU-minutes."]}}